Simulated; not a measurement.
{"formula": "Ni2HfGeO6", "space_group": "R3", "property": "magnetic ordering temperature, exchange couplings and magnons", "method": {"name": "r²SCAN+U (U = 2.4 eV on Ni) fit to collinear orders' energies, with a classical Monte Carlo", "program": "The DFT code and UppASD 6.0.2", "known_error": "On oxides and fluorides with a U it was mostly too low, and came within a quarter of the measured ordering temperature for 7 of 9 in our first test but only 1 of 11 in a second, where it gave 0.1 to 2 times the measured one, and it was far too high for a ferromagnetic iodide."}, "notes": ["The couplings are from the energies of collinear orders, with the relaxed crystal held. 14 runs were made, in cells of up to 20 atoms. The k-meshes have 49 to 98 points.", "The Curie–Weiss temperature is much rougher than an ordering temperature, and can have the wrong sign where couplings compete.", "A coupling's neighbours are the number of such pairs that an atom of its first site has, on average.", "With the same couplings, quantum spins S would have mean-field and Curie–Weiss temperatures (S + 1)/S times as large as these classical ones.", "With a U the couplings and magnons may still be too strong. Classical spins order too low, which can hide that in the temperature.", "An element's sites are numbered as they come in the structure.", "The values leave out spin–orbit coupling.", "The remaining notes are on the crystal's structure and ground state.", "In our tests on oxides of divalent Mn or Ni, the gap in r²SCAN with a U was mostly too narrow, by up to 1.8 eV.", "r²SCAN+U can choose the wrong magnetic order, or give one to a crystal that really has none."], "values": {"curie_temperature_K": 23, "mean_field_temperature_K": 37, "curie_weiss_temperature_K": -38, "model_keeps_the_order": true, "magnon_bandwidth_meV": 9.8, "mean_spins_with_what_they_induce_μB": {"Ni1": 2.0, "Ni2": 2.0}, "chief_couplings": [{"pair": "Ni1–Ni2", "distance_Å": 3.69, "neighbours": 3, "spins": "opposed", "J_meV": -0.37}, {"pair": "Ni1–Ni2", "distance_Å": 3.77, "neighbours": 3, "spins": "opposed", "J_meV": -2.73}, {"pair": "Ni1–Ni2", "distance_Å": 6.29, "neighbours": 3, "spins": "opposed", "J_meV": -0.13}, {"pair": "Ni1–Ni1", "distance_Å": 5.09, "neighbours": 6, "spins": "parallel", "J_meV": 0.05}, {"pair": "Ni1–Ni1", "distance_Å": 5.46, "neighbours": 6, "spins": "parallel", "J_meV": -0.09}, {"pair": "Ni2–Ni2", "distance_Å": 5.09, "neighbours": 6, "spins": "parallel", "J_meV": 0.07}, {"pair": "Ni2–Ni2", "distance_Å": 5.46, "neighbours": 6, "spins": "parallel", "J_meV": -0.09}]}, "structure": {"cell": {"a": 5.088, "c": 13.811}, "sites": [["Ni", "3a", 0, 0, 0], ["Ni", "3a", 0, 0, 0.4951], ["Hf", "3a", 0, 0, 0.2031], ["Ge", "3a", 0, 0, 0.6987], ["O", "9b", 0.0331, 0.335, 0.7646], ["O", "9b", 0.0464, 0.6756, 0.272]], "relaxed_in": "r²SCAN+U (U = 2.4 eV on Ni)", "starting_structure": "a calculated one from the Alexandria database"}, "ground_state": {"method": "r²SCAN+U", "program": "dft", "energy_above_hull_meV_per_atom": 88, "magnetic_order": "ferrimagnetic"}, "notes_on_the_results": {"notes": ["They are fitted to E = −Σ J e·e over pairs of unit vectors, so a positive J favours parallel spins. There are 7 couplings, out to 6.3 Å, which take in those of longer bonds. The fit misses the energies by 0.03 meV per spin, where those energies span 9.7 meV per spin.", "All of one atom's couplings add up to: Ni1 +9.49, Ni2 +9.56 meV. In such a sum each counts as positive where it favours this order. In the model, parallel spins lie 9.7 meV per spin above this order, with the structure held.", "In the model this order is stable against every small turn, so no spiral, canting or other order lies lower.", "The magnons are from linear spin-wave theory without anisotropy, and long waves travel at 3.3 km/s in the fastest direction and 1.9 in the slowest.", "The remaining notes are on the crystal's structure and ground state.", "Its opposed Ni moments are equal, as in an antiferromagnet, and it counts as ferrimagnetic only because no symmetry relates their sites."]}, "run_times": {"this_property": ["r²SCAN+U single point, 7 runs (spin-polarised): from 9 s (10 atoms, 98 k-points) to 28 s (20 atoms, 49 k-points) on 4 vCPUs, summing to 2.6 min.", "r²SCAN+U single point, 7 runs (20 atoms, spin-polarised): from 13 s to 22 s (both of those: 54 k-points) on 16 vCPUs (AMD EPYC), summing to 1.8 min.", "UppASD, classical Heisenberg Monte Carlo temperature scan with the model's ground state and spin waves (2 spins and 21 couplings per cell, supercells of some thousands of spins): 16 s on 16 vCPUs (Intel Xeon).", "Together these used 44 vCPU-minutes."]}}